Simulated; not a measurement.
{"formula": "EuSiF6", "space_group": "R-3m", "property": "effective masses", "method": {"name": "r²SCAN without spin–orbit coupling or phonons, as the bare bands' conductivity masses, averaged over each edge's carriers at 300 K", "program": "The DFT code and BoltzTraP2 26.3.1", "known_error": "We have no test on magnets or on bands as narrow as its holes', whose masses depend strongly on the functional, and whose real carriers often hop as small polarons."}, "notes": ["A carrier's mass is the harmonic mean over directions.", "The distance to the next band is the least at one k-point, among the states within 0.1 eV of the edge.", "A density-of-states mass is that of one band with both spins which would hold as many carriers.", "Spin–orbit coupling on its heavy atoms can change the masses markedly.", "The moments are held in their order, which a real crystal may have lost at 300 K. Another order, even of nearly the same energy, can halve or double a heavy mass.", "Values are capped at 50 mₑ. A heavier mass is only rough, and the interpolation's noise can make it far too light.", "r²SCAN puts europium's filled 4f states too high, so the holes here may be theirs where a real crystal's aren't.", "Coordinates of k are in the reciprocal axes of the conventional cell.", "The remaining notes are on the crystal's structure and ground state.", "r²SCAN can make the volume of a compound of divalent Eu 5% too small.", "Going by its formulas, the lowest mixture of competing phases holds more trivalent Eu than the crystal does. r²SCAN binds that ion too weakly, and so puts the crystal too low against that mixture, by up to about 30 meV per atom.", "r²SCAN puts europium's filled 4f states too high, so the real gap may be much wider than r²SCAN's.", "r²SCAN can choose the wrong magnetic order, or give one to a crystal that really has none."], "caution": "Some of these results are doubtful; see the notes after them.", "structure": {"cell": {"a": 6.981, "c": 6.664}, "sites": [["Eu", "3a", 0, 0, 0], ["Si", "3b", 0, 0, 0.5], ["F", "18h", 0.1128, 0.8872, 0.6504]], "relaxed_in": "r²SCAN", "starting_structure": "a calculated one, made by putting other elements into a structure from the Materials Project or the Crystallography Open Database and relaxing it with the learned potential PET-OMat"}, "values": {"electron_mass_mₑ": 0.5, "electron_density_of_states_mass_mₑ": 0.31, "effective_density_of_conduction_states_at_300_K_per_cm3": 4.4e+18, "conduction_bottom_at": "Γ", "distance_to_the_next_conduction_band_of_its_spin_eV": 1.7, "distance_to_the_conduction_bottom_of_the_other_spin_eV": 0.38, "hole_mass_mₑ": "over 50", "hole_masses_by_direction_mₑ": {"in the ab plane": "over 50", "along c": "over 50"}, "hole_density_of_states_mass_mₑ": "over 50", "valence_top_at": "zone-boundary point k = (0.5, 0, 0.5)", "distance_to_the_next_valence_band_of_its_spin_eV": 0.0, "distance_to_the_valence_top_of_the_other_spin_eV": "over 3"}, "ground_state": {"method": "r²SCAN", "program": "dft", "energy_above_hull_meV_per_atom": 0, "magnetic_order": "ferromagnetic", "kind_of_order_is_decided_in_this_method": false}, "notes_on_the_results": {"notes": ["Holes, whose edge lies at the zone-boundary point k = (0.5, 0, 0.5): 260 mₑ in the ab plane and 1000 along c, with a harmonic mean of 340. Their density-of-states mass, that of one band with both spins which would hold as many carriers as all their valleys do, is 68 mₑ. At the edge's own wavevector, the next band of its spin lies 0.04 eV lower. Among the states within 0.1 eV of the edge, that vertical distance falls to zero. The other spin's edge lies about 6.14 eV lower.", "The gap of these bands, 2.25 eV, is well under HSE06's, 4.66, so their edges may be other states than the real ones, or have other shapes.", "The remaining notes are on the crystal's structure and ground state.", "The magnetic order is undecided, since the lowest states are too close to rank with confidence.", "The gap depends on the order: in r²SCAN and on the same k-points, another state, with opposed spins and no net moment, has a gap that is 0.18 eV wider."]}, "run_times": {"this_property": ["r²SCAN single point with band energies, 3 runs (8 atoms, 8×8×8 k-mesh, spin-polarised): from 19 s (bands at 62 k-points) to 24 s (bands at 72 k-points) on 4 vCPUs (Intel Xeon), summing to 62 s.", "r²SCAN single point with band energies, 2 runs (8 atoms, 8×8×8 k-mesh, bands at 320 k-points, spin-polarised): 8 to 11 s each on 16 vCPUs (AMD EPYC).", "BoltzTraP2, band interpolation and Boltzmann transport (8 atoms, 9 bands, 158 irreducible k-points): 9 s on 4 vCPUs (AMD EPYC).", "Together these used 9.8 vCPU-minutes."]}}